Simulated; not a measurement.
{"formula": "La3P", "space_group": "Pnma", "property": "orbital make-up of the electronic states", "method": {"name": "r²SCAN+rVV10, with Löwdin's projections of the states", "program": "our DFT code", "known_error": "In our tests on 61 crystals, our DFT code and VASP agreed within 0.05 eV on a centre and 1 point on a share nine times in ten, but another choice of orbitals often changes a share by 10 to 60% of itself, and typically moves a centre by 0.1 eV, or by 0.3 for an early metal's d and 0.7 for a metal's p."}, "notes": ["Our DFT code projects the states on free atoms' orbitals, made orthogonal by Löwdin's method, and our own script averages over energy, so counts and shares are approximate.", "A shell's centre is the mean energy of the middle 80% of its filled states, over all its element's atoms, and its marks are the means around their 10% and 90% points. Its count includes its share of the bonds, so a formally empty shell has one too.", "Energies are from the Fermi level, and states are counted down to −12 eV, or −17 for La 5d and P 3p. A shell may have gaps between its marks, so its centre is a mean and needn't be a level. Weight in a distant band can pull a mark far out, and the centre too.", "Densities of states are of both spins, and are converged to about 5%, except beside narrow peaks and in dips. Those at the Fermi level are averaged over about 0.1 eV, so beside a steep edge they take in its tail.", "The rest of the states lies in shells that aren't named, such as most elements' outer s, or in no orbital, as between the atoms. Most metals' empty p shells aren't projected on, so their neighbours' counts and shares take in part of that weight.", "The d shell of La is wide enough to take in part of the neighbours' states, so its weight in the filled states and at the Fermi level can be too high.", "The f shell of La is empty in the free atom, so its count is mixed in from other states, and its weight in the filled states and at the Fermi level depends much on the projection."], "structure": {"cell": {"a": 7.754, "b": 9.67, "c": 6.25}, "sites": [["La", "4c", 0.032, 0.25, 0.131], ["La", "8d", 0.1886, 0.0433, 0.6208], ["P", "4c", 0.3892, 0.25, 0.9044]], "relaxed_in": "r²SCAN+rVV10", "starting_structure": "a calculated one from the Alexandria database"}, "values": {"filled_shells": {"La 5d": {"electrons_per_atom": 2.3, "centre_eV": -1.4, "lower_mark_eV": -4.9, "upper_mark_eV": -0.2}, "La 4f": {"electrons_per_atom": 0.1, "centre_eV": -1.24, "lower_mark_eV": -3.6, "upper_mark_eV": -0.2}, "P 3p": {"electrons_per_atom": 3.7, "centre_eV": -2.86, "lower_mark_eV": -3.5, "upper_mark_eV": -1.9}}, "states_at_the_fermi_level_per_eV_per_atom": 0.78, "mean_states_per_eV_per_atom_in_ranges_from_the_fermi_level": {"−1.5 to 0 eV": 0.97, "−0.3 to 0 eV": 0.93, "0 to 0.3 eV": 0.87, "0 to 1.5 eV": 1.16}, "shares_at_the_fermi_level_percent": {"La 5d": 78, "La 4f": 8, "P 3p": 3, "the rest": 11}, "states_at_the_fermi_level_per_eV_per_atom_of_its_element": {"La 5d": 0.81, "La 4f": 0.085, "P 3p": 0.087}}, "ground_state": {"method": "r²SCAN+rVV10", "program": "our DFT code", "energy_above_hull_meV_per_atom": 31, "magnetic_order": "none"}, "notes_on_the_results": {"notes": ["Within 1.5 eV of the Fermi level the density of states, per eV and atom and averaged over about 0.1 eV, is highest (1.71) at the upper end of that range. Within 1.5 eV of the Fermi level it is lowest (0.33) at the lower end of that range."]}, "run_times": {"this_property": ["Our DFT code, r²SCAN+rVV10 single point with density of states (16 atoms, 120 k-points, 693-point k-mesh for the density of states): 68 s on 16 vCPUs (AMD EPYC)."]}}